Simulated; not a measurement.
{"title": "HF adding across the Si–N back bond of (*NH)₂(*O)SiF, with H₂O as the proton's relay, on α-cristobalite SiO₂(101) with 4.9 single silanols per nm²", "sort": "addition across a back bond", "process": "chemical etching, by neutral molecules or atoms in a vacuum, with no ions, light or solvent", "equation": "(*NH)₂(*O)SiF + HF(g) + H₂O(g) → (*NH)(*O)SiF₂···*NH₂ + H₂O(g)", "notation": "A star marks an atom that is bound to the rest of the solid, a dot a dangling bond, and (g) one molecule or atom in the gas.", "surface": "α-cristobalite SiO₂(101) with 4.9 single silanols per nm². NH took the place of two of the O atoms that bind the reacting atom to the solid. On the reacting Si atom, F took the place of OH.", "molecules": ["HF, hydrogen fluoride", "H₂O, water"], "series": [{"series": "A molecule breaks one of a surface atom's bonds (the etchant: HF; the surface: α-cristobalite SiO₂(101) with 4.9 single silanols per nm²; the site: 1; the bond: to *NH (a back bond); the atom's end groups: F; the atom's bonds to the solid: 3; the atom's replaced neighbours: 2 NH)", "what_changes": "the proton's relay", "here": "H₂O"}, {"series": "A molecule breaks one of a surface atom's bonds (the etchant: HF; the proton's relay: H₂O; the surface: α-cristobalite SiO₂(101) with 4.9 single silanols per nm²; the site: 1; the atom's end groups: F; the atom's bonds to the solid: 3; the atom's replaced neighbours: 2 NH; the kind of bond: one to the solid)", "what_changes": "the bond", "here": "to *NH (a back bond)"}, {"series": "A molecule breaks one of a surface atom's bonds (the etchant: HF; the proton's relay: H₂O; the surface: α-cristobalite SiO₂(101) with 4.9 single silanols per nm²; the site: 1; the atom's end groups: F; the atom's bonds to the solid: 3; the kind of bond: one to the solid)", "what_changes": "the atom's replaced neighbours, and where an atom has unlike bonds the one that breaks", "here": "2 NH, bond to *NH (a back bond)"}], "method": {"slab": "The slab was cut from the bulk crystal, with two sheets of tetrahedra. Its lowest layers are held at the bulk's places, and their cut bonds are capped with H. Its top was annealed with the learned potential PET-MAD-S 1.6, and r²SCAN+rVV10 then chose among several forms. For this record DFT relaxed all but the 40 held atoms of the slab's 113 (Si₃₂N₂H₁₇O₆₁F), in a periodic cell of 12.86 by 12.86 Å at 99° (1.63 nm²) that is 25 Å high.", "dft": "Plane-wave PAW DFT, with a cutoff of 570 eV (around which the plane waves fade out), the Γ point alone, Gaussian smearing of 0.01 eV and a dipole correction. Each gas is one molecule in a box, at the same cutoff. Structures were converged on r²SCAN+rVV10's own forces, to 0.03 eV/Å unless a doubt says otherwise, by our optimiser, in which a learned potential only chooses the next point. Each energy is then a single point with a search for lower electronic states, magnetic ones included. The values in HSE06-D3(BJ), rev-vdW-DF2, RPBE and ωB97M-V are such single points on r²SCAN+rVV10's structures, and not those methods' own minima or saddles. RPBE has no dispersion term, so can put a state that dispersion binds, as it does a large adsorbed molecule, far too high.", "search": "Paths were searched with the potential PET-MAD (PET-MAD-S 1.6, learned from r²SCAN without spin), with D3(BJ) added. From 2 choices of reacting atoms it relaxed 179 poses with the bonds half made, tried to climb from 26 of them to saddles, and drove the bonds from 16 other starts, and found 40 paths, repeats included. 9 of the lowest paths were then tried in DFT. The record gives one that runs downhill from the gas if there is one, and otherwise the lowest, preferring those without side reactions. Each saddle has a negative curvature in DFT, and was followed down on both sides. A lower path, or another reaction altogether, may exist. Any barrier between the gas and the path's start wasn't searched for in DFT. Beside those counts, a second search from 40 new starts, with another learned potential, offered DFT two further paths. The lowest product was also sought by a second search, from new starts. Adsorbed forms were then sought again, by 234 relaxations on PET-MAD, this time also keeping those in which a proton passes to a base. DFT relaxed none of the new forms.", "clusters": "A value “on a cluster” is the slab's in ωB97M-V, plus the named method's less ωB97M-V's on H10F2N2O2Si2, which is cut from each structure around the reacting atoms, with H on its 5 cut bonds. A gas is its own cluster. Those runs are the DFT code's, all-electron and scalar-relativistic, with the functionals in x2c-TZVPPall with added diffuse functions, and with no counterpoise correction. CCSD(T) is on restricted Hartree–Fock orbitals, with a frozen core and frozen natural orbitals, in x2c-TZVPPall, and MP2 adds the step to x2c-QZVPPall with diffuse functions, without extrapolating. Whatever the cluster leaves out, such as most of a molecule's binding by dispersion, stays the hybrid's. As a test of the cut, the change from r²SCAN+rVV10 to ωB97M-V in the barrier differs by 0.04 eV between cluster and slab, or 4% of that value. The lowest product has a cluster of its own, around its reacting atoms and any other changed bonds, which is cut from the surface before the step too. No test of that cut is given.", "zero_point_terms": "They are harmonic, from the vibrations of 13 atoms at and around the reacting bonds, with all the others held.", "warnings": "The optimiser's points go through the program's interface for dynamics, which can warn of a trajectory's energy whenever the search jumps to an unrelated structure. A real change of electronic state at a given structure shows against its single point, and is then listed as a doubt."}, "known_errors": ["Where 17 saddles from the same search were set against experiments, mostly for small molecules on silicon and metals, r²SCAN+rVV10's energy from the gas was off by 0.38 eV on average (70% of their mean size), and too low in 16. Against seven measured activation energies of eliminations from silanes, halodisilanes and germanes in the gas, r²SCAN+rVV10 with zero-point terms was off by 0.18 eV on average (8%), and missed our mark on the changes between like reactions (0.28 eV off, or about 100% of their mean size). On those molecules ωB97M-V (7%) and CCSD(T) (5%) met our marks. The highest step of one atom's removal didn't predict the measured activation energies of eight whole etches of Si and SiO₂, and missed our mark. Three of those, all by halogens or their atoms, had a stage for which no path to a stable product was found, and the other five were off by 0.8 eV on average (about 80%).", "In a random 44 steps with a whole barrier, a harder search from another seed moved that by a mean 0.04 eV (3%), and lowered no highest saddle by over 0.05 eV, but in two it found only a barrier 0.3 or 0.5 eV (5 or 48%) higher. Of eight with a partial or stray path, it lowered one by 1.05 eV (75% of those barriers' mean). Of 11 with no barrier, it gave a saddle in one. ", "Energies are electronic ones, extrapolated to no smearing, with no zero-point, thermal or entropy terms and no spin–orbit coupling. They hold for this slab and coverage, and the slab's size wasn't varied for this case.", "A lower adsorbed form may still lie nearby. "], "reacting_bonds": {"mechanism_searched": "The reacting Si atom gains F, and its N gains H. The proton goes by way of H₂O, which takes it and gives up one of its own. The learned potential found no product in which those two stay apart, so they may keep a dative bond (···).", "site_and_mechanism": "by a relay", "bonds_to_form": ["Si81–F114", "O116–H115", "N85–H117"], "bonds_to_break": ["F114–H115", "O116–H117"], "bonds_free_to_break_or_stay": ["Si81–N85"]}, "outcome": "One saddle was found on the path. The step's largest rise is from the path's start to the products apart.", "values": [{"quantity": "barrier", "definition": "The energy of the saddle less that of the path's start.", "eV": {"r²SCAN+rVV10": 0.86, "CCSD(T) on a cluster": 1.03, "HSE06-D3(BJ)": 0.96, "rev-vdW-DF2": 0.84, "RPBE": 1.02, "ωB97M-V": 0.94}, "agreement": "The slab's 4 methods with dispersion span 0.12 eV, or 14% of r²SCAN+rVV10's value.", "zero_point_term_to_add_eV": {"r²SCAN+rVV10": -0.03}}, {"quantity": "saddle's energy from the gas", "definition": "The energy of the saddle less that of the reactants apart. It's negative where the saddle lies below the gas's level.", "eV": {"r²SCAN+rVV10": -0.45, "CCSD(T) on a cluster": -0.07, "HSE06-D3(BJ)": -0.25, "rev-vdW-DF2": -0.36, "RPBE": 0.38, "ωB97M-V": -0.2}, "agreement": "The slab's 4 methods with dispersion agree on the sign, and span 0.25 eV, or 56% of r²SCAN+rVV10's value. RPBE, without dispersion, has the opposite sign to r²SCAN+rVV10.", "zero_point_term_to_add_eV": {"r²SCAN+rVV10": 0.16}}, {"quantity": "reverse barrier", "definition": "The energy of the saddle less that of the path's end.", "eV": {"r²SCAN+rVV10": 0.57, "CCSD(T) on a cluster": 0.72, "HSE06-D3(BJ)": 0.58, "rev-vdW-DF2": 0.51, "RPBE": 0.58, "ωB97M-V": 0.66}, "agreement": "The slab's 4 methods with dispersion span 0.15 eV, or 26% of r²SCAN+rVV10's value.", "zero_point_term_to_add_eV": {"r²SCAN+rVV10": -0.1}}, {"quantity": "largest rise", "definition": "Each method's own largest rise from one state to a later one, between the reactants and the products, among the states that it calculated. In r²SCAN+rVV10 it's from the path's start to the products apart. In r²SCAN+rVV10 its surface after the step lies 0.19 eV above the lowest product found, so a better way to the gas may need up to that much less.", "eV": {"r²SCAN+rVV10": 0.89, "CCSD(T) on a cluster": 1.03, "HSE06-D3(BJ)": 0.96, "rev-vdW-DF2": 0.87, "RPBE": 1.02, "ωB97M-V": 0.94}, "agreement": "The slab's 4 methods with dispersion span 0.09 eV, or 10% of r²SCAN+rVV10's value.", "zero_point_term_to_add_eV": {"r²SCAN+rVV10": -0.03}}, {"quantity": "adsorption energy", "definition": "The energy of the path's start less that of the reactants apart. It's negative where the gas binds, before it reacts. Only places near the reacting sites were searched.", "eV": {"r²SCAN+rVV10": -1.31, "CCSD(T) on a cluster": -1.1, "HSE06-D3(BJ)": -1.21, "rev-vdW-DF2": -1.2, "RPBE": -0.64, "ωB97M-V": -1.14}, "agreement": "The slab's 4 methods with dispersion agree on the sign, and span 0.17 eV, or 13% of r²SCAN+rVV10's value. RPBE, without dispersion, has the same sign as r²SCAN+rVV10.", "zero_point_term_to_add_eV": {"r²SCAN+rVV10": 0.2}}, {"quantity": "reaction energy", "definition": "The energy of the products apart less that of the reactants apart. It's negative where the step releases energy. The surface after was relaxed from this path's end, and may not be in its lowest form.", "eV": {"r²SCAN+rVV10": -0.42, "CCSD(T) on a cluster": -0.25, "HSE06-D3(BJ)": -0.29, "rev-vdW-DF2": -0.34, "RPBE": 0.01, "ωB97M-V": -0.31}, "agreement": "The slab's 4 methods with dispersion agree on the sign, and span 0.13 eV, or 31% of r²SCAN+rVV10's value.", "zero_point_term_to_add_eV": {"r²SCAN+rVV10": 0.17}}, {"quantity": "reaction energy to the lowest product found", "definition": "The same equation's energy, to the lowest product of a separate search over sites and conformers, which a learned potential proposed and DFT relaxed. No path to that product was calculated. This case's series take this value. Its route or site: by a relay. In it Si81 is bonded to F114, O57, F113, N78 and N85; N85 is bonded to H117, H111, Si61 and Si81; F114 is bonded to Si81; H117 is bonded to N85.", "eV": {"r²SCAN+rVV10": -0.61, "CCSD(T) on a cluster": -0.45, "HSE06-D3(BJ)": -0.43, "rev-vdW-DF2": -0.41, "RPBE": 0.03, "ωB97M-V": -0.5}, "agreement": "The slab's 4 methods with dispersion agree on the sign, and span 0.20 eV, or 33% of r²SCAN+rVV10's value."}, {"quantity": "reaction energy before anything leaves", "definition": "The energy of the path's end less that of the reactants apart.", "eV": {"r²SCAN+rVV10": -1.02, "CCSD(T) on a cluster": -0.79, "HSE06-D3(BJ)": -0.83, "rev-vdW-DF2": -0.87, "RPBE": -0.21, "ωB97M-V": -0.86}, "agreement": "The slab's 4 methods with dispersion agree on the sign, and span 0.19 eV, or 19% of r²SCAN+rVV10's value. RPBE, without dispersion, has the same sign as r²SCAN+rVV10.", "zero_point_term_to_add_eV": {"r²SCAN+rVV10": 0.26}}, {"quantity": "desorption energy of what leaves", "definition": "The energy of the products apart less that of the path's end. It includes the surface's relaxation afterwards, and no barrier to it was searched for. In r²SCAN+rVV10 its surface after the step lies 0.19 eV above the lowest product found, so a better way to the gas may need up to that much less.", "eV": {"r²SCAN+rVV10": 0.6, "CCSD(T) on a cluster": 0.53, "HSE06-D3(BJ)": 0.54, "rev-vdW-DF2": 0.54, "RPBE": 0.22, "ωB97M-V": 0.55}, "agreement": "The slab's 4 methods with dispersion agree on the sign, and span 0.06 eV, or 10% of r²SCAN+rVV10's value. RPBE, without dispersion, has the same sign as r²SCAN+rVV10.", "zero_point_term_to_add_eV": {"r²SCAN+rVV10": -0.09}}], "rate_constants": {"about": "log₁₀ of rates in s⁻¹ over one saddle at one site, by harmonic transition-state theory. Each takes its method's energies, and r²SCAN+rVV10's quantum vibrations of the atoms that the zero-point terms cover, with those under 50 cm⁻¹ raised to that. The spread is that of the methods with dispersion. It isn't the whole error, since tunnelling, other paths, anharmonic motion and the other atoms' entropy are left out. None is given where a barrier is too low for the theory, or from a molecule that the method binds by under 3kT. They haven't been checked against measurements, and aren't rates of growth or etching.", "tables": [{"of": "From the path's start over the saddle. The molecule can desorb instead, so this doesn't rank gases by how readily they react.", "rates": [{"celsius": 25, "log10_per_second": {"r²SCAN+rVV10": -2.2, "CCSD(T) on a cluster": -4.9, "HSE06-D3(BJ)": -3.8, "rev-vdW-DF2": -1.8, "RPBE": -4.8, "ωB97M-V": -3.5}, "spread_in_decades": 3.1}, {"celsius": 250, "log10_per_second": {"r²SCAN+rVV10": 3.7, "CCSD(T) on a cluster": 2.2, "HSE06-D3(BJ)": 2.8, "rev-vdW-DF2": 3.9, "RPBE": 2.2, "ωB97M-V": 3.0}, "spread_in_decades": 1.7}, {"celsius": 600, "log10_per_second": {"r²SCAN+rVV10": 6.8, "CCSD(T) on a cluster": 5.9, "HSE06-D3(BJ)": 6.3, "rev-vdW-DF2": 7.0, "RPBE": 5.9, "ωB97M-V": 6.4}, "spread_in_decades": 1.1}]}, {"of": "Backwards from the path's end over the saddle. The molecule can desorb instead, so this doesn't rank gases by how readily they react.", "rates": [{"celsius": 25, "log10_per_second": {"r²SCAN+rVV10": 4.1, "CCSD(T) on a cluster": 1.6, "HSE06-D3(BJ)": 3.9, "rev-vdW-DF2": 5.1, "RPBE": 3.8, "ωB97M-V": 2.5}, "spread_in_decades": 3.5}, {"celsius": 250, "log10_per_second": {"r²SCAN+rVV10": 7.4, "CCSD(T) on a cluster": 6.0, "HSE06-D3(BJ)": 7.3, "rev-vdW-DF2": 8.0, "RPBE": null, "ωB97M-V": 6.5}, "spread_in_decades": 2.0}, {"celsius": 600, "log10_per_second": {"r²SCAN+rVV10": 9.2, "CCSD(T) on a cluster": 8.3, "HSE06-D3(BJ)": 9.1, "rev-vdW-DF2": 9.5, "RPBE": null, "ωB97M-V": 8.6}, "spread_in_decades": 1.2}]}]}, "states": {"about": "All of these are r²SCAN+rVV10's, unless a key names another method. An atom's number is its place in the cell, and a bonded neighbour is any atom within about 1.3 times the sum of the covalent radii, which at a saddle can be a mere contact. Energies count from the surface before the step, with any arriving gas far away. An imaginary wavenumber is from DFT's curvature along a direction that the optimiser's model gave, so its size is a lower limit. Stiff vibrations are the harmonic ones above 1300 cm⁻¹, of the atoms around the reacting bonds alone. A slab's gap and edges are those of the whole thin slab at its k-points, surface states and underside included, so they aren't the material's own. Where a molecule has no bound empty level, its LUMO is a state of its box. The dipole is the whole cell's, and is positive where its positive end is on top.", "in_order": [{"state": "the surface before the step", "is": "a minimum", "lengths_Å": {"Si81–N85": 1.7}, "stiff_vibrations_per_cm": [3516, 3544], "bonded_neighbours_Å": {"Si81": "F113 1.59, O57 1.62, N78 1.70, N85 1.70", "N85": "H111 1.01, Si81 1.70, Si61 1.70"}, "bader_charges_e": {"Si81": 3.31, "N85": -2.0}, "gap_eV": {"r²SCAN+rVV10": 5.86, "HSE06-D3(BJ)": 6.77}, "band_edges_from_the_vacuum_eV": {"r²SCAN+rVV10": {"highest_filled": -7.32, "lowest_empty": -1.46}, "HSE06-D3(BJ)": {"highest_filled": -8.08, "lowest_empty": -1.31}}, "dipole_e_Å": 0.06, "angles_deg": {"Si81–N85–Si61": 132}}, {"state": "the first arriving gas", "is": "a molecule of HF", "lengths_Å": {"F114–H115": 0.92}, "stiff_vibrations_per_cm": [4095], "bonded_neighbours_Å": {"F114": "H115 0.92", "H115": "F114 0.92"}, "bader_charges_e": {"F114": -0.72, "H115": 0.72}, "homo_lumo_gap_eV": {"r²SCAN+rVV10": 9.73, "HSE06-D3(BJ)": 10.74}}, {"state": "the second arriving gas", "is": "a molecule of H₂O", "lengths_Å": {"O116–H117": 0.96}, "stiff_vibrations_per_cm": [1643, 3811, 3912], "bonded_neighbours_Å": {"O116": "H117 0.96, H118 0.96", "H117": "O116 0.96"}, "bader_charges_e": {"O116": -1.14, "H117": 0.57}, "homo_lumo_gap_eV": {"r²SCAN+rVV10": 7.22, "HSE06-D3(BJ)": 7.97}}, {"state": "the path's start", "is": "a minimum", "energy_eV": -1.31, "lengths_Å": {"Si81–F114": 3.66, "O116–H115": 1.42, "N85–H117": 1.98, "F114–H115": 1.01, "O116–H117": 0.98, "Si81–N85": 1.72}, "stiff_vibrations_per_cm": [1305, 1675, 2489, 3435, 3469, 3493, 3595], "bonded_neighbours_Å": {"Si81": "F113 1.60, O57 1.62, N78 1.68, N85 1.72", "N85": "H111 1.02, Si81 1.72, Si61 1.72", "F114": "H115 1.01", "H115": "F114 1.01", "O116": "H118 0.97, H117 0.98", "H117": "O116 0.98"}, "bader_charges_e": {"Si81": 3.3, "N85": -1.98, "F114": -0.79, "H115": 0.73, "O116": -1.22, "H117": 0.61, "sum over the atoms from the gas": -0.04}, "gap_eV": {"r²SCAN+rVV10": 5.92, "HSE06-D3(BJ)": 6.85}, "dipole_e_Å": -0.06}, {"state": "the saddle", "is": "a saddle", "energy_eV": -0.45, "lengths_Å": {"Si81–F114": 1.95, "O116–H115": 1.09, "N85–H117": 1.62, "F114–H115": 1.29, "O116–H117": 1.05, "Si81–N85": 1.78}, "angles_deg": {"H115–F114–Si81": 118, "N85–Si81–F114": 87, "F114–H115–O116": 156, "H117–O116–H115": 90, "O116–H117–N85": 156, "Si81–N85–H117": 112}, "imaginary_wavenumber_per_cm": 293, "stiff_vibrations_per_cm": [1388, 1461, 1671, 1989, 2571, 3404, 3441, 3557], "bonded_neighbours_Å": {"Si81": "F113 1.63, F114 1.95, O57 1.70, N78 1.71, N85 1.78", "N85": "H111 1.02, Si61 1.73, Si81 1.78", "F114": "Si81 1.95", "H115": "O116 1.09", "O116": "H118 0.98, H117 1.05, H115 1.09", "H117": "O116 1.05"}, "bader_charges_e": {"Si81": 3.31, "N85": -1.94, "F114": -0.82, "H115": 0.69, "O116": -1.22, "H117": 0.62}, "gap_eV": {"r²SCAN+rVV10": 5.77, "HSE06-D3(BJ)": 6.67}, "dipole_e_Å": 0.09}, {"state": "the path's end", "is": "a minimum", "energy_eV": -1.02, "lengths_Å": {"Si81–F114": 1.69, "O116–H115": 0.96, "N85–H117": 1.05, "F114–H115": 2.08, "O116–H117": 1.79, "Si81–N85": 1.9}, "stiff_vibrations_per_cm": [1326, 1582, 1639, 2983, 3377, 3546, 3670, 3809], "bonded_neighbours_Å": {"Si81": "F113 1.65, F114 1.69, N78 1.71, N85 1.90, O57 1.71", "N85": "H111 1.03, H117 1.05, Si61 1.79, Si81 1.90", "F114": "Si81 1.69", "H115": "O116 0.96", "O116": "H115 0.96, H118 0.97", "H117": "N85 1.05"}, "bader_charges_e": {"Si81": 3.32, "N85": -1.73, "F114": -0.88, "H115": 0.6, "O116": -1.2, "H117": 0.5}, "gap_eV": {"r²SCAN+rVV10": 5.76, "HSE06-D3(BJ)": 6.69}, "dipole_e_Å": -0.06}, {"state": "the surface after the step", "is": "a minimum", "lengths_Å": {"Si81–F114": 1.67, "N85–H117": 1.02, "Si81–N85": 1.92}, "stiff_vibrations_per_cm": [1590, 3318, 3447, 3543], "bonded_neighbours_Å": {"Si81": "F113 1.64, F114 1.67, O57 1.71, N78 1.71, N85 1.92", "N85": "H117 1.02, H111 1.03, Si61 1.80, Si81 1.92", "F114": "Si81 1.67", "H117": "N85 1.02"}, "bader_charges_e": {"Si81": 3.32, "N85": -1.66, "F114": -0.87, "H117": 0.44}, "gap_eV": {"r²SCAN+rVV10": 5.77, "HSE06-D3(BJ)": 6.69}, "band_edges_from_the_vacuum_eV": {"r²SCAN+rVV10": {"highest_filled": -7.38, "lowest_empty": -1.61}, "HSE06-D3(BJ)": {"highest_filled": -8.14, "lowest_empty": -1.45}}, "dipole_e_Å": -0.08}, {"state": "the leaving gas", "is": "a molecule of H₂O", "lengths_Å": {"O116–H115": 0.96}, "stiff_vibrations_per_cm": [1642, 3812, 3914], "bonded_neighbours_Å": {"H115": "O116 0.96", "O116": "H115 0.96, H118 0.96"}, "bader_charges_e": {"H115": 0.57, "O116": -1.14}, "homo_lumo_gap_eV": {"r²SCAN+rVV10": 7.22, "HSE06-D3(BJ)": 7.97}}]}, "structures": {"about": "Positions in Å of the reacting groups and the atoms that hold them, with the vacuum along +z. The minima and saddles are r²SCAN+rVV10's. The slab is periodic in its plane, so two bonded atoms may be printed a cell apart.", "the path's start": "O57 5.25 11.11 11.59; Si61 7.48 14.02 11.84; N78 3.79 13.15 12.51; Si81 5.14 12.20 12.78; N85 6.57 13.14 13.00; H111 7.21 12.65 13.62; F113 5.03 11.36 14.13; F114 3.44 14.35 15.20; H115 4.37 14.73 15.19; O116 5.74 15.06 15.09; H117 6.10 14.48 14.39; H118 6.00 15.97 14.86", "the saddle": "O57 5.30 11.23 11.69; Si61 7.51 13.92 11.77; N78 3.84 13.18 12.52; Si81 5.16 12.23 13.06; N85 6.78 12.98 13.02; H111 7.44 12.23 13.22; F113 5.10 10.97 14.09; F114 4.85 13.22 14.72; H115 5.72 14.10 15.07; O116 6.69 14.60 15.07; H117 6.98 14.04 14.24; H118 6.65 15.55 14.80", "the path's end": "O57 5.38 11.32 11.67; Si61 7.52 13.98 11.77; N78 3.80 13.17 12.53; Si81 5.06 12.17 13.12; N85 6.79 12.95 13.05; H111 7.42 12.15 13.12; F113 4.85 10.73 13.91; F114 4.96 12.90 14.64; H115 6.03 14.45 15.53; O116 6.91 14.73 15.23; H117 6.91 13.52 13.92; H118 6.82 15.66 14.99"}, "run_times": ["relaxations with the learned potential PET-MAD and D3(BJ) (113 atoms): 68 s on 8 vCPUs (AMD EPYC).", "r²SCAN+rVV10 relaxation, with the learned potential PET-MAD choosing the steps, 14 runs (113 to 118 atoms): 37 to 169 s each on 16 vCPUs (AMD EPYC, Intel Xeon, Intel Xeon Platinum 8175M).", "r²SCAN+rVV10 single point, with a search for lower electronic states, 17 runs (113 to 118 atoms): 59 to 185 s each on 16 vCPUs (AMD EPYC, Intel Xeon, Intel Xeon 6975P-C).", "search for the lowest product with the learned potential PET-MAD and D3(BJ), 3 runs (115 to 118 atoms): 245 to 790 s each on 16 vCPUs (AMD EPYC, Intel Xeon).", "search for the step's paths with the learned potential PET-MAD and D3(BJ) (118 atoms): 3,197 s on 16 vCPUs (AMD EPYC).", "starts for a second search with the learned potential PET-MAD and D3(BJ) (118 atoms): 303 s on 8 vCPUs (Intel Xeon).", "searches for saddles and their ends with a learned potential, and not DFT (118 atoms): 60 s on one shared H100.", "single points on a second search's paths with the learned potential PET-MAD and D3(BJ) (118 atoms): 193 s on 4 vCPUs (Intel Xeon).", "r²SCAN+rVV10 relaxation of a molecule in the DFT code, with the learned potential PET-MAD choosing the steps, 3 runs (2 to 3 atoms): 11 to 54 s each on 8 vCPUs (AMD EPYC, Intel Xeon).", "r²SCAN+rVV10 single point of a molecule in the DFT code, with a search for lower electronic states, 3 runs (2 to 3 atoms): 12 to 34 s each on 8 vCPUs (AMD EPYC, Intel Xeon).", "r²SCAN+rVV10 search for saddles and their ends in the DFT code, with the learned potential PET-MAD choosing the steps (118 atoms): 1,068 s on 16 vCPUs (AMD EPYC).", "first guesses at the step's saddles with the learned potential PET-MAD and D3(BJ) (115 atoms): 278 s on 16 vCPUs (AMD EPYC).", "relaxations with a learned potential, and not DFT (115 atoms): 65 s on one shared H100.", "checks of the proposed structures with the learned potential PET-MAD and D3(BJ) (115 atoms): 24 s on 8 vCPUs (AMD EPYC).", "rev-vdW-DF2 single point, with a search for lower electronic states, 2 runs (113 to 115 atoms): 47 to 151 s each on 16 vCPUs (AMD EPYC, Intel Xeon).", "RPBE single point, with a search for lower electronic states, 2 runs (113 to 115 atoms): 45 to 78 s each on 16 vCPUs (Intel Xeon 6975P-C, Intel Xeon Platinum 8488C).", "HSE06-D3(BJ) single point, with a search for lower electronic states, 2 runs (113 to 115 atoms): 351 to 1,456 s each on 16 vCPUs (AMD EPYC 9755, Intel Xeon).", "ωB97M-V single point, with a search for lower electronic states, 2 runs (113 to 115 atoms): 1,042 to 1,235 s each on 16 vCPUs (Intel Xeon, Intel Xeon 6975P-C).", "rev-vdW-DF2 single point of a molecule in the DFT code, with a search for lower electronic states, 3 runs (2 to 3 atoms): 9 to 26 s each on 8 vCPUs (AMD EPYC, Intel Xeon).", "RPBE single point of a molecule in the DFT code, with a search for lower electronic states, 3 runs (2 to 3 atoms): 6 to 24 s each on 8 vCPUs (AMD EPYC, Intel Xeon).", "HSE06-D3(BJ) single point of a molecule in the DFT code, with a search for lower electronic states, 3 runs (2 to 3 atoms): 12 to 22 s each on 8 vCPUs (AMD EPYC, Intel Xeon).", "ωB97M-V single point of a molecule in the DFT code, with a search for lower electronic states, 3 runs (2 to 3 atoms): 30 to 111 s each on 8 vCPUs (AMD EPYC, Intel Xeon).", "rev-vdW-DF2 single points on 4 structures in the DFT code, with a search for lower electronic states (118 atoms): 206 s on 16 vCPUs (Intel Xeon).", "RPBE single points on 4 structures in the DFT code, with a search for lower electronic states (118 atoms): 147 s on 16 vCPUs (AMD EPYC).", "HSE06-D3(BJ) single points on 4 structures in the DFT code, with a search for lower electronic states (118 atoms): 2,008 s on 16 vCPUs (Intel Xeon Platinum 8175M).", "ωB97M-V single points on 4 structures in the DFT code, with a search for lower electronic states (118 atoms): 4,628 s on 16 vCPUs (AMD EPYC 9755).", "r²SCAN+rVV10 force constants by finite differences in the DFT code, 5 runs (113 to 118 atoms): 495 to 1,913 s each on 16 vCPUs (AMD EPYC, Intel Xeon, Intel Xeon 6975P-C).", "r²SCAN+rVV10 force constants by finite differences in the DFT code, 3 runs (2 to 3 atoms): 25 to 140 s each on 8 vCPUs (AMD EPYC, Intel Xeon).", "search for adsorbed complexes with the learned potential PET-MAD and D3(BJ), 2 runs (118 atoms): 966 to 1,013 s each on 16 vCPUs (AMD EPYC).", "single points of a molecule or a capped cluster in HSE06-D3(BJ), ωB97M-V, r²SCAN+rVV10, in a triple-zeta basis, in the DFT code, 9 runs (2 to 18 atoms): 3 to 55 s each on 8 vCPUs (AMD EPYC, AMD EPYC 9755, Intel Xeon).", "CCSD(T) of a molecule or a capped cluster in a triple-zeta basis, with MP2 in a quadruple-zeta one, in the DFT code, 6 runs (13 to 18 atoms): 19 to 169 s each on 16 vCPUs (AMD EPYC, AMD EPYC 9755, AMD EPYC 9R45, Intel Xeon).", "CCSD(T) of a molecule or a capped cluster in a triple-zeta basis, with MP2 in a quadruple-zeta one, in the DFT code, 3 runs (2 to 3 atoms): 4 to 5 s each on 8 vCPUs (AMD EPYC, Intel Xeon)."]}